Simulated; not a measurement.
{"formula": "Sr2AuTe", "space_group": "Cmcm", "property": "orbital make-up of the electronic states", "method": {"name": "r²SCAN+rVV10, with Löwdin's projections of the states", "program": "our DFT code", "known_error": "In our tests on 61 crystals, our DFT code and VASP agreed within 0.05 eV on a centre and 1 point on a share nine times in ten, but another choice of orbitals often changes a share by 10 to 60% of itself, and typically moves a centre by 0.1 eV, or by 0.3 for an early metal's d and 0.7 for a metal's p."}, "notes": ["Our DFT code projects the states on free atoms' orbitals, made orthogonal by Löwdin's method, and our own script averages over energy, so counts and shares are approximate.", "A shell's centre is the mean energy of the middle 80% of its filled states, over all its element's atoms, and its marks are the means around their 10% and 90% points. Its count includes its share of the bonds, so a formally empty shell has one too.", "Energies are from the Fermi level, and states are counted down to −12 eV, or −17 for Te 5s and Te 5p. A shell may have gaps between its marks, so its centre is a mean and needn't be a level. Weight in a distant band can pull a mark far out, and the centre too.", "Densities of states are of both spins, and are converged to about 5%, except beside narrow peaks and in dips. Those at the Fermi level are averaged over about 0.1 eV, so beside a steep edge they take in its tail.", "The rest of the states lies in shells that aren't named, such as most elements' outer s, or in no orbital, as between the atoms. Most metals' empty p shells aren't projected on, so their neighbours' counts and shares take in part of that weight.", "The empty d shell of Sr is projected on for the shares, and not for the counts.", "The d shell of Sr is wide enough to take in part of the neighbours' states, so its weight at the Fermi level can be too high.", "These states are calculated without spin–orbit coupling, which would split Au 5d and Te 5p."], "structure": {"cell": {"a": 4.525, "b": 25.039, "c": 4.711}, "sites": [["Sr", "4c", 0, 0.0601, 0.25], ["Sr", "4c", 0, 0.3232, 0.25], ["Au", "4c", 0, 0.4648, 0.25], ["Te", "4c", 0, 0.1893, 0.25]], "relaxed_in": "r²SCAN+rVV10", "starting_structure": "a calculated one from the Alexandria database"}, "values": {"filled_shells": {"Au 5d": {"electrons_per_atom": 9.9, "centre_eV": -4.67, "lower_mark_eV": -5.4, "upper_mark_eV": -3.8}, "Te 5s": {"electrons_per_atom": 1.8, "centre_eV": -11.72, "lower_mark_eV": -11.9, "upper_mark_eV": -11.5}, "Te 5p": {"electrons_per_atom": 5.4, "centre_eV": -3.31, "lower_mark_eV": -4.2, "upper_mark_eV": -2.6}}, "states_at_the_fermi_level_per_eV_per_atom": 0.43, "mean_states_per_eV_per_atom_in_ranges_from_the_fermi_level": {"−1.5 to 0 eV": 0.17, "−0.3 to 0 eV": 0.32, "0 to 0.3 eV": 0.51, "0 to 1.5 eV": 0.56}, "shares_at_the_fermi_level_percent": {"Sr 4d": 59, "Te 5p": 3, "Au 5d": 2, "the rest": 36}, "states_at_the_fermi_level_per_eV_per_atom_of_its_element": {"Sr 4d": 0.51, "Au 5d": 0.036, "Te 5s": 0.005, "Te 5p": 0.047}}, "ground_state": {"method": "r²SCAN+rVV10", "program": "our DFT code", "energy_above_hull_meV_per_atom": 91, "magnetic_order": "none"}, "notes_on_the_results": {"notes": ["Within 1.5 eV of the Fermi level the density of states, per eV and atom and averaged over about 0.1 eV, is highest (0.89) at +0.45 eV. Within 1.5 eV of the Fermi level it is lowest (0.036) at the lower end of that range."]}, "run_times": {"this_property": ["Our DFT code, r²SCAN+rVV10 single point with density of states, 2 runs (8 atoms, 8×8×8 k-mesh, 3,150-point k-mesh for the density of states): 52 to 53 s each on 16 vCPUs (AMD EPYC).", "Of these, the runs added for the analysis of the shells (methods run: r²SCAN+rVV10) used 14 vCPU-minutes.", "Of these, the runs added for the analysis of the Fermi level (methods run: r²SCAN+rVV10) used 14 vCPU-minutes.", "A calculation may also rest on runs that weren't added for it."]}}